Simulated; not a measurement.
{"formula": "Sr2Pd4Bi3As", "space_group": "P-4m2", "property": "Bader charges", "method": {"name": "r²SCAN, with Bader's analysis of the density", "program": "our DFT code", "known_error": "In our tests on over 100 crystals, our DFT code's and VASP's mean charges of an element differed by 0.01 e in the median, and by about 0.3 e at most, in perchlorates, where our DFT code's match a calculation with all the electrons."}, "notes": ["Sites are numbered by element in the order of the structure's list, and are given only where an element's atoms differ by 0.05 e or more.", "A Bader charge is not an oxidation state: in a salt it's usually smaller, and in an alloy it also counts how the atoms share the space.", "Our own script averages the atoms' charges, and gives any maximum of the density on a bond between two like atoms of a non-metal or metalloid to those atoms.", "Electrons between the atoms, as in an electride, count as an atom's unless the density has a maximum there.", "The values leave out spin–orbit coupling."], "values": {"mean_charges_e": {"Sr": 1.45, "Pd": -0.59, "Bi": -0.03, "As": -0.44}, "charges_of_unlike_sites_e": {"Bi1": 0.11, "Bi2": -0.1}, "mean_basin_volumes_Å3": {"Sr": 20.3, "Pd": 23.1, "Bi": 28.4, "As": 24.5}}, "structure": {"cell": {"a": 4.775, "c": 10.641}, "sites": [["Sr", "2g", 0, 0.5, 0.2503], ["Pd", "1a", 0, 0, 0], ["Pd", "1b", 0.5, 0.5, 0], ["Pd", "2g", 0, 0.5, 0.6147], ["Bi", "1c", 0.5, 0.5, 0.5], ["Bi", "2g", 0, 0.5, 0.8699], ["As", "1d", 0, 0, 0.5]], "relaxed_in": "r²SCAN", "starting_structure": "a calculated one from the Alexandria database"}, "ground_state": {"method": "r²SCAN", "program": "our DFT code", "energy_above_hull_meV_per_atom": 56, "magnetic_order": "none"}, "repeats": [{"of": "Bader's analysis", "report": ["The program critic2 divided VASP's r²SCAN density of our DFT code's structure among the atoms by Bader's method.", "Bader charges, in e, as each element's mean: Sr +1.44, Pd −0.60, Bi −0.02 and As −0.43.", "Where an element's atoms differ, their charges by site are: Bi1 +0.11 and Bi2 −0.09."]}], "run_times": {"this_property": ["Our DFT code, r²SCAN single point with Bader charges (10 atoms, 384 k-points): 61 s on 4 vCPUs (AMD EPYC)."]}}